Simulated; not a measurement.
{"material": "Mn₅Ge₃ on Ga₂AsP(001)", "family": "semiconductors under one contact", "design": {"semiconductor": "Ga2AsP", "face": "(001)", "contact": "Mn5Ge3"}, "method": "Our DFT code. The contact is strained by up to 7% to fit the semiconductor's face, in up to eight orientations. For each, the learned potential PET-MAD searches where the two crystals end and how their outer atoms lie. Cells are ranked by its interface energy plus its energy for straining 1 nm of the contact. The lowest four, of those within 0.4 J/m² of the lowest, are relaxed in r²SCAN with PAW at 480 eV. Each alternates semiconductor and contact, with no vacuum and two interfaces, which are searched separately. Unless the face is polar, its barrier is the mean of the two. The electrostatic potential in the semiconductor's middle places the bulk's HSE06 band edges against r²SCAN's Fermi level, and the result is the mean over the cells. A cell's k-mesh is shifted to leave out the zone's centre and its other high-symmetry points, so that r²SCAN's narrow gap holds the Fermi level back less. VASP supplied the edges' small steps from the k-mesh to the true extrema, and the valence edge's rise by spin–orbit coupling.", "check_against_measurements": {"summary": "The calculated electron barriers were compared with 84 published values, for cleanly laid metals and a few silicides on 16 semiconductors, and their difference between two semiconductors under one contact was 0.42 eV off (root mean square), or 0.38 eV without two partly finished cases. Diamond, SiC, GaN and ZnO were then set aside, as their barriers had been 0.6 to 1.2 eV off in separate checks of changing the contact, and on the other eleven it was 0.30 eV off, against 0.58 eV for predicting none, with barriers that were 0.16 eV too low on average, and nearly 0.4 eV on ZnS, ZnTe and CdTe. The difference between two contacts on one III–V crystal was worse than predicting none, and so was that between two nitrides or other such compounds on Si or Ge. On Ge, counting a later comparison, six of the seven contacts that were calculated under 0.35 eV measure 0.49 to 0.60. The ordered alloys, InAs, GaSb, AlSb, AlP, BP, BAs, BeTe, CdSe, the polar faces of CdS, compound contacts on any of these but Si and Ge, hole barriers, interface energies and the effect of changing the face are unchecked.", "properties": {"electron barrier": {"bar": "missed, with an error in a change of 0.42 eV, against a bar of 0.40 and 1.50 for predicting no change, once two partly finished cases are counted", "least_change_taken_as_resolved": "0.45 eV"}}, "failed": {"a barrier's change between two contacts on one III–V crystal": "an error in a change of 0.22 eV, against a bar of 0.40 and 0.17 for predicting no change", "a barrier's change between two nitrides or other such compounds on Si or Ge": "an error in a change of 0.36 eV, against a bar of 0.40 and 0.26 for predicting no change"}}, "no_result": "1 of its 1 cells gave no result, as their electrons didn't reach self-consistency, their distances or energies were impossible, or their runs were lost.", "run_times": ["structure search with the learned potential PET-MAD (166 atoms): 1,299 s on 16 vCPUs (AMD EPYC)."]}